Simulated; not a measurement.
{"formula": "Sr2NiHfS5", "space_group": "Cmc2_1", "property": "electric field gradients and quadrupole couplings", "method": {"name": "r²SCAN", "program": "our DFT code", "known_error": "In our tests on 74 crystals, none a known magnet or with a U, 83 quadrupole couplings lay typically 10% from the measured ones, but small ones can be far off, and in four salts with nearly degenerate d orbitals Fe's Mössbauer splittings were mostly 1.6 to 3 times too large."}, "notes": ["The gradients are for atoms at rest. Vzz is the tensor's principal value of largest size. A coupling is the size of eQVzz/h, for the isotope's tabulated quadrupole moment Q (Stone, IAEA, INDC(NDS)-0833, 2021). A site's number counts its element's sites in the structure's order.", "Spin–orbit coupling is left out, which can move the gradients at and beside Hf. In our tests it moved some heavy elements' by next to nothing, and Bi's in Bi₂Se₃ by over half.", "The gradient at Ni is less sure than the known error says. In our repeats of gradients over 0.3 × 10²¹ V/m² that passed our other checks, our DFT code's and VASP's sizes differed by over a quarter at 17 of 48 sites of Ni and 12 of 44 of Ir, against 4% of all others.", "The gradients are those of the magnetic state, whose order, uneven filling of the orbitals or slight distortion can give a site a gradient or an asymmetry that the structure's symmetry forbids. Where it makes a site's atoms differ, the largest is given. An NQR line leaves out the hyperfine field of that order, which would split it.", "The remaining notes are on the crystal's structure and ground state.", "r²SCAN's large moments can open a gap in a chalcogenide or pnictide of Fe, Co or Ni that is really a metal, as FeSe is, though a real gap may also be over twice as wide.", "r²SCAN can choose the wrong magnetic order, or give one to a crystal that really has none."], "caution": "Some of these results are doubtful; see the notes after them.", "structure": {"cell": {"a": 3.927, "b": 16.965, "c": 12.14}, "sites": [["Sr", "4a", 0, 0.1196, 0], ["Sr", "4a", 0, 0.1135, 0.3606], ["Ni", "4a", 0, 0.437, 0.1149], ["Hf", "4a", 0, 0.2007, 0.6956], ["S", "4a", 0, 0.0498, 0.7004], ["S", "4a", 0, 0.295, 0.3355], ["S", "4a", 0, 0.3076, 0.0526], ["S", "4a", 0, 0.3469, 0.6821], ["S", "4a", 0, 0.4974, 0.95]], "relaxed_in": "r²SCAN", "starting_structure": "a calculated one from the Alexandria database"}, "values": {"sites": {"Sr1": {"Vzz_1e21_V_per_m2": 4.55, "asymmetry": 0.33, "isotope": "87Sr", "quadrupole_coupling_size_MHz": 33.6, "highest_NQR_line_MHz": 5.54}, "Sr2": {"Vzz_1e21_V_per_m2": 5.93, "asymmetry": 0.7, "isotope": "87Sr", "quadrupole_coupling_size_MHz": 43.8, "highest_NQR_line_MHz": 6.99}, "Ni": {"Vzz_1e21_V_per_m2": 7.74, "asymmetry": 0.26, "isotope": "61Ni", "quadrupole_coupling_size_MHz": 30.3, "highest_NQR_line_MHz": 15.3}, "Hf": {"Vzz_1e21_V_per_m2": -20.1, "asymmetry": 0.51, "isotope": "177Hf", "quadrupole_coupling_size_MHz": 1641, "highest_NQR_line_MHz": 342}, "S1": {"Vzz_1e21_V_per_m2": -2.88, "asymmetry": 0.69, "Vzz_axis": "at 86° to its shortest bond (to Ni)", "isotope": "33S", "quadrupole_coupling_size_MHz": 4.83, "highest_NQR_line_MHz": 2.6}, "S2": {"Vzz_1e21_V_per_m2": -4.3, "asymmetry": 0.94, "Vzz_axis": "along b", "isotope": "33S", "quadrupole_coupling_size_MHz": 7.21, "highest_NQR_line_MHz": 4.11}, "S3": {"Vzz_1e21_V_per_m2": -3.08, "asymmetry": 0.83, "Vzz_axis": "at 90° to its shortest bond (to Ni)", "isotope": "33S", "quadrupole_coupling_size_MHz": 5.18, "highest_NQR_line_MHz": 2.87}, "S4": {"Vzz_1e21_V_per_m2": -1.6, "asymmetry": 0.5, "Vzz_axis": "along a", "isotope": "33S", "quadrupole_coupling_size_MHz": 2.69, "highest_NQR_line_MHz": 1.4}, "S5": {"Vzz_1e21_V_per_m2": 8.08, "asymmetry": 0.38, "Vzz_axis": "towards a neighbouring Ni", "isotope": "33S", "quadrupole_coupling_size_MHz": 13.6, "highest_NQR_line_MHz": 6.93}}}, "ground_state": {"method": "r²SCAN", "program": "our DFT code", "energy_above_hull_meV_per_atom": 52, "magnetic_order": "antiferromagnetic"}, "notes_on_the_results": {"notes": ["By Löwdin's projections, S2's p orbital along the axis of Vzz holds 1.65 electrons, and the two across it 1.56 each on average; S3's p orbital along the axis of Vzz holds 1.62 electrons, and the two across it 1.57 each on average; S5's p orbital along the axis of Vzz holds 1.50 electrons, and the two across it 1.66 each on average. These counts move charge from anions to cations, so they compare only between sites with like neighbours, and to about 0.03 electron. In our tests an imbalance of under 0.2 electron followed the gradient poorly.", "Where the asymmetry is near 1, Vzz's sign and axis say little."]}, "run_times": {"this_property": ["Our DFT code, r²SCAN single point with electric field gradients (36 atoms, 96 k-points, spin-polarised): 2.6 min on 16 vCPUs (AMD EPYC).", "Our DFT code, r²SCAN single point (36 atoms, 96 k-points, spin-polarised): 3.3 min on 16 vCPUs (AMD EPYC).", "Together these used 96 vCPU-minutes."]}}